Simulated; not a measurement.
{"formula": "Cu13Zn3", "space_group": "P-6m2", "property": "optical response and colour of a metal", "method": {"name": "r²SCAN", "program": "dft", "known_error": "In our tests on 21 metals, its reflectance near 633 nm missed the measured one by 4 percentage points in the median, but by 19 to 28 in copper, TiN and AuAl₂, and in an earlier test by 38 in VN."}, "notes": ["The spectrum is that of independent particles, without local fields or spin–orbit coupling. The free electrons' damping isn't calculated, but taken as 0.1 eV. The transitions between bands are smeared by 0.1 eV, and their lifetimes, which would smooth peaks and dips, are left out.", "A reflectance is a flat surface's at normal incidence, and the colour is that of its mirror reflection in daylight. They and ε are means over polarisations. The film is free-standing and has that mean ε, and the sunlight is AM1.5G. The sphere is far smaller than the wavelength, and a value for a range is a mean over photon energy.", "r²SCAN puts the filled d bands of Cu too high, so any transitions from them begin too low, in a true metal by some tenths of an eV.", "The lowest plasmon is taken as the first energy at which ε₁ rises through zero with an ε₂ under 2, or under 5 if that zero is sharp. The strongest peak of energy loss can lie far higher. Over 8 eV ε₁ often grazes zero, so the plasmon can be many eV wide, and another zero could have counted. Its energy hasn't been tested against measurement."], "values": {"unscreened_plasma_energy_of_free_electrons_eV": 7.73, "least_unscreened_plasma_energy_over_polarisations_eV": 7.65, "polarisation_of_plasmon_and_onset": "none, as they are those of the mean ε", "lowest_plasmon_eV": 11.14, "interband_onset_eV": null, "reflectance_percent": {"450 nm": 64, "550 nm": 75, "633 nm": 84, "650 nm": 85}, "permittivity_at_633_nm": {"ε1": -18, "ε2": 7.9}, "interband_ε2": {"0.5 eV": 38, "0.75 eV": 17, "1 eV": 12, "1.25 eV": 30, "1.5 eV": 18, "2 eV": 7.2, "3 eV": 6.0, "5 eV": 7.2}, "plasmonic_quality_−ε1/ε2_at_633_nm": 2.2, "colour_CIELAB": {"L*": 90, "a*": 1, "b*": 9, "C*": 10}, "sunlight_absorbed_by_an_opaque_piece_percent": 19, "daylight_through_a_10_nm_film_percent": 37, "width_of_hyperbolic_range_eV": 0.0, "absorption_of_a_small_sphere_in_water_um2_per_um3": {"400 to 700 nm": 24, "700 to 1350 nm": 1.7}, "mean_interband_ε2_from_800_to_2500_nm": 21}, "structure": {"cell": {"a": 5.116, "c": 8.318}, "sites": [["Cu", "1a", 0, 0, 0], ["Cu", "3j", 0.4982, 0.5018, 0], ["Cu", "3k", 0.8351, 0.1649, 0.5], ["Cu", "6n", 0.1661, 0.8339, 0.2487], ["Zn", "1d", "1/3", "2/3", 0.5], ["Zn", "2i", "2/3", "1/3", 0.2495]], "relaxed_in": "r²SCAN", "starting_structure": "a calculated one from the Alexandria database"}, "ground_state": {"method": "r²SCAN", "program": "dft", "energy_above_hull_meV_per_atom": 2, "magnetic_order": "none"}, "notes_on_the_results": {"notes": ["The free electrons' plasma energy is 7.73 eV (7.7 across c and 7.9 along c). With the transitions between bands, the lowest plasmon lies at 11.14 eV, where the mean ε₁ rises through zero and ε₂, with the free electrons' part, is 1.8.", "Up to 8 eV, the mean ε₂ of the transitions between bands has local peaks of 30 at 1.3 eV and 7.2 at 5.0 eV. It is already over 1 at 0.3 eV, the lowest energy that is looked at, so no onset is given. A clear window, in which it stays under 1 just above the plasmon, is looked for only where the plasmon lies under 5 eV.", "At 633 nm, depending on the polarisation, it reflects 83% across c and 86% along c, a contrast of 3 points.", "The absorption of a small sphere of it in water has no strong, clear peak between 0.5 and 5 eV, but rises to 68 μm² per μm³ by 5 eV. The sphere's plasmon needs ε₁ near −3.5 and a small ε₂."]}, "run_times": {"this_property": ["r²SCAN single point with independent-particle optics (16 atoms, 486 k-points, 205 bands, k·p interpolation between the k-points): 6.4 min on 4 vCPUs (Intel Xeon)."]}}